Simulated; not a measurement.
{"formula": "PtAgBi6", "space_group": "R-3", "property": "plasma frequency and Fermi velocity", "method": {"name": "r²SCAN+rVV10", "program": "The DFT code and BoltzTraP2 26.3.1", "known_error": "In our tests on 28 metals, its plasma frequencies missed the measured ones by 13% in the median and were mostly too high, most of all in the magnets Fe and FeSn, at 1.7 and 2.6 times the measured."}, "notes": ["BoltzTraP2 interpolated the bands from 4075 irreducible k-points. The sums over the Fermi surface are at 300 K, without spin–orbit coupling. The plasma frequency is Drude's, unscreened. All electrons are taken to have one mean free path λ, which isn't calculated. Correlations that make electrons heavier are left out."], "structure": {"cell": {"a": 6.995, "c": 16.039}, "sites": [["Pt", "3a", 0, 0, 0], ["Ag", "3b", 0, 0, 0.5], ["Bi", "18f", 0.023, 0.2981, 0.753]], "relaxed_in": "r²SCAN+rVV10", "starting_structure": "a calculated one from the Alexandria database"}, "values": {"plasma_frequency_eV": 4.57, "rms_fermi_velocity_1e5_m_per_s": 7.46, "resistivity_times_mean_free_path_1e-16_ohm_m2": 18.7, "lowest_plasma_frequency_eV": 4.56, "highest_plasma_frequency_eV": 4.59, "resistivity_times_mean_free_path_along_best_axis_1e-16_ohm_m2": 18.5, "resistivity_times_mean_free_path_along_worst_axis_1e-16_ohm_m2": 18.8}, "ground_state": {"method": "r²SCAN+rVV10", "program": "dft", "energy_above_hull_meV_per_atom": 122, "magnetic_order": "none"}, "notes_on_the_results": {"notes": ["The plasma frequency is 4.56 eV in the ab plane and 4.59 along c, with a root mean square of 4.57. On their own k-mesh, these sums have 0.41 states per eV and atom at the Fermi level.", "The resistivity times λ is 18.8 × 10⁻¹⁶ Ω m² in the ab plane and 18.5 along c, with a harmonic mean of 18.7.", "The remaining notes are on the crystal's structure and ground state.", "Spin–orbit coupling takes the ground state's density of states at the Fermi level from 0.43 to 0.57 per eV per atom."]}, "run_times": {"this_property": ["r²SCAN+rVV10 single point with band energies, 11 runs (8 atoms, 6×6×6 k-mesh): from 7 s (bands at 172 k-points) to 42 s (bands at 1,359 k-points) on 16 vCPUs (AMD EPYC), summing to 4.4 min.", "BoltzTraP2, band interpolation and Boltzmann transport, 4 runs (8 atoms, 5 bands): from 7 s (60 irreducible k-points) to 13 s (1,342 irreducible k-points) on 4 vCPUs (AMD EPYC), summing to 39 s.", "BoltzTraP2, band interpolation and Boltzmann transport (8 atoms, 5 bands, 4,075 irreducible k-points): 48 s on 32 vCPUs (AMD EPYC).", "Together these used 99 vCPU-minutes."]}}